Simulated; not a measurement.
{"formula": "Y4Ir13Si9", "space_group": "Pmmn", "property": "Mössbauer parameters", "of": {"nucleus": "193Ir"}, "method": {"name": "r²SCAN", "program": "dft", "known_error": "These runs use's own PAW data, which differ from the ground state's."}, "notes": ["Spin–orbit coupling is left out, which can move the gradients at and beside Ir. In our tests it moved some heavy elements' by next to nothing, and Bi's in Bi₂Se₃ by over half.", "Where the asymmetry is near 1, the signs and Vzz's axis say little."], "values": {"sites": {"Ir1": {"isomer_shift_mm_per_s": 1.29, "quadrupole_splitting_mm_per_s": 7.49, "Vzz_1e21_V_per_m2": 48.2, "asymmetry": 0.22, "Vzz_axis": "along a"}, "Ir2": {"isomer_shift_mm_per_s": -0.64, "quadrupole_splitting_mm_per_s": 2.35, "Vzz_1e21_V_per_m2": 15.2, "asymmetry": 0.05, "Vzz_axis": "along b"}, "Ir3": {"isomer_shift_mm_per_s": -0.03, "quadrupole_splitting_mm_per_s": 2.67, "Vzz_1e21_V_per_m2": 17.3, "asymmetry": 0.13, "Vzz_axis": "along c"}, "Ir4": {"isomer_shift_mm_per_s": 0.0, "quadrupole_splitting_mm_per_s": 2.64, "Vzz_1e21_V_per_m2": 17.1, "asymmetry": 0.1, "Vzz_axis": "at 56° to its shortest bond (to Si)"}, "Ir5": {"isomer_shift_mm_per_s": -0.13, "quadrupole_splitting_mm_per_s": 1.39, "Vzz_1e21_V_per_m2": 7.86, "asymmetry": 0.96, "Vzz_axis": "at 87° to its shortest bond (to Si)"}, "Ir6": {"isomer_shift_mm_per_s": -0.64, "quadrupole_splitting_mm_per_s": 2.37, "Vzz_1e21_V_per_m2": 15.3, "asymmetry": 0.05, "Vzz_axis": "at 87° to its shortest bond (to Si)"}, "Ir7": {"isomer_shift_mm_per_s": -0.2, "quadrupole_splitting_mm_per_s": -1.63, "Vzz_1e21_V_per_m2": -9.81, "asymmetry": 0.69, "Vzz_axis": "along c (towards a neighbouring Si)"}, "Ir8": {"isomer_shift_mm_per_s": -0.16, "quadrupole_splitting_mm_per_s": 1.56, "Vzz_1e21_V_per_m2": 8.98, "asymmetry": 0.9, "Vzz_axis": "at 86° to its shortest bond (to Si)"}}, "mean_isomer_shift_mm_per_s": -0.13}, "structure": {"origin_choice": 2, "cell": {"a": 3.943, "b": 10.952, "c": 18.896}, "sites": [["Y", "2a", 0.25, 0.25, 0.0197], ["Y", "2b", 0.25, 0.75, 0.5221], ["Y", "4e", 0.25, 0.5592, 0.7083], ["Ir", "2a", 0.25, 0.25, 0.3581], ["Ir", "2a", 0.25, 0.25, 0.7276], ["Ir", "2b", 0.25, 0.75, 0.8431], ["Ir", "4e", 0.25, 0.0495, 0.5469], ["Ir", "4e", 0.25, 0.0656, 0.1641], ["Ir", "4e", 0.25, 0.1225, 0.8556], ["Ir", "4e", 0.25, 0.5609, 0.039], ["Ir", "4e", 0.25, 0.6262, 0.3566], ["Si", "2a", 0.25, 0.25, 0.2314], ["Si", "2a", 0.25, 0.25, 0.6031], ["Si", "2b", 0.25, 0.75, 0.1026], ["Si", "4e", 0.25, 0.0605, 0.4195], ["Si", "4e", 0.25, 0.5672, 0.9145], ["Si", "4e", 0.25, 0.6242, 0.2289]], "relaxed_in": "r²SCAN", "starting_structure": "a calculated one from the Materials Cloud three-dimensional crystals database, as copied in the data set Massive Atomic Diversity"}, "ground_state": {"method": "r²SCAN", "program": "dft", "energy_above_hull_meV_per_atom": 0, "magnetic_order": "none"}, "notes_on_the_results": {"notes": ["The parameters are for atoms at rest. Velocities are for the γ ray of 73 keV. The splitting has the sign of eQVzz, for the ground level's tabulated quadrupole moment Q of +751 mb (Stone, IAEA, INDC(NDS)-0833, 2021). A site's number counts its element's sites in the structure's order.", "By Löwdin's projections in the DFT code, Ir1's d orbitals hold 8.21 electrons, and dxy + dx²−y² − (dxz + dyz)/2 − dz² is −0.13, with z along the axis of Vzz; Ir3's d orbitals hold 8.11 electrons, and dxy + dx²−y² − (dxz + dyz)/2 − dz² is −0.14, with z along the axis of Vzz; Ir4's d orbitals hold 8.11 electrons, and dxy + dx²−y² − (dxz + dyz)/2 − dz² is −0.15, with z along the axis of Vzz. These counts move charge from anions to cations, so they compare only between sites with like neighbours, and to about 0.03 electron. A positive imbalance makes Vzz more positive, but uneven p orbitals, which aren't counted, often outweigh it.", "The isomer shift is against Ir metal, from the density at the nucleus by a straight line that is fitted to the measured shifts of 7 sites. So few sites make the known error itself unsure, and five of them are complex ions, which we calculated in salts of our own choice."]}, "run_times": {"this_property": ["r²SCAN single point with electric field gradients (52 atoms, 120 k-points): 52 s on 16 vCPUs (Intel Xeon).", "r²SCAN single point with electric field gradients on a coarser k-mesh as a check (52 atoms, 72 k-points): 3.8 min on 4 vCPUs (Intel Xeon).", "r²SCAN single point (52 atoms, 108 k-points): 96 s on 16 vCPUs (AMD EPYC).", "Together these used 55 vCPU-minutes."]}}